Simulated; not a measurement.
{"formula": "HfP", "space_group": "P6_3/mmc", "property": "electron–phonon coupling and superconductivity", "method": {"name": "Harmonic phonons and their coupling to the electrons by linear response in PBEsol, with spin–orbit coupling, and then the isotropic Eliashberg equations, with an assumed μ* of 0.13, the conventional value (arXiv:cond-mat/9604124), which we take at the phonons' root mean square energy", "program": "dft", "known_error": "In our tests on 11 heavy superconductors it gave 0.4 to 3.4 times the measured transition temperatures, and typically 0.8 times."}, "notes": ["The mesh of phonons stands for a supercell 12 Å wide. The electrons' smearing of 0.4 eV, with which the phonons were calculated, can hide a weak charge-density wave. For the sums over the Fermi surface, the phonons and their coupling were interpolated onto a much denser mesh.", "With an eighth of the points on the mesh for the Fermi surface, λ comes out within 1%. The full mesh's density of states is within 3% of the converged one. The phonons' own mesh wasn't refined. At q = (0, 0, 0.5) and q = (0.5, 0, 0.5) in the reciprocal axes of the cell that is given, where a distortion would double the primitive cell, the phonons are merely interpolated, so an instability there could be missed.", "A transition temperature of zero means that none was found down to 0.1 K.", "It's in PBEsol since we don't run r²SCAN's linear response with spin–orbit coupling."], "caution": "Some of these results are doubtful; see the notes after them.", "structure": {"cell": {"a": 3.665, "c": 12.348}, "sites": [["Hf", "4f", "1/3", "2/3", 0.6163], ["P", "2a", 0, 0, 0], ["P", "2c", "1/3", "2/3", 0.25]], "relaxed_in": "r²SCAN", "starting_structure": "a calculated one from the Materials Project"}, "values": {"electron_phonon_coupling_lambda": 0.19, "lambda_by_the_element_that_moves": {"Hf": 0.13, "P": 0.05}, "three_lowest_branches_share_of_lambda_percent": 18, "most_strongly_coupled_share_of_the_zone_that_gives_half_of_lambda_percent": 30, "superconducting_temperature_K": 0.0, "superconducting_temperature_at_other_mu_star_K": {"0.10": 0, "0.16": 0}, "superconducting_temperature_anisotropic_K": 0.0, "sommerfeld_coefficient_with_phonon_enhancement_mJ_per_K2_per_mol_of_formula_units": 1.3, "states_of_both_spins_at_fermi_level_per_eV_per_atom": 0.23, "plasma_energy_eV": 2.9, "root_mean_square_fermi_speed_1e6_m_per_s": 0.5, "coupling_weighted_logarithmic_mean_phonon_energy_meV": 17, "coupling_weighted_root_mean_square_phonon_energy_meV": 25, "lambda_times_mean_square_phonon_energy_meV2": 120, "phonon_energy_below_which_half_of_lambda_lies_meV": 15, "highest_phonon_energy_meV": 51}, "ground_state": {"method": "r²SCAN", "program": "dft", "energy_above_hull_meV_per_atom": 0, "magnetic_order": "none"}, "notes_on_the_results": {"notes": ["The values aren't for the structure given, but for the one to which it relaxes again in PBEsol without spin–orbit coupling, where its volume is 2.5% smaller."]}, "run_times": {"this_property": ["PBEsol single point, 2 runs (8 atoms): 7 s (98 k-points) and 11 s (784 k-points) on 4 vCPUs (AMD EPYC).", "PBEsol relaxation (8 atoms, 300 k-points, 5 steps): 11 s on 4 vCPUs (AMD EPYC).", "PBEsol+SOC DFPT electron–phonon coupling with its ground state, Boltzmann resistivity and Eliashberg equations (8 atoms, 432 k-points, 16-point q-mesh, 8,192-point fine k- and q-mesh): 22 min on 60 vCPUs (AMD EPYC).", "Together these used 22 vCPU-hours."]}}